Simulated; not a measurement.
{"formula": "YNiSb", "space_group": "F-43m", "property": "relaxed structure and ground state", "method": {"name": "MS2", "program": "VASP 6.6.1", "in_general": "The crystal is relaxed with density functional theory in VASP, a plane-wave PAW code, using MS2, a meta-GGA functional, with spin. DFT starts from a learned potential's guess (PET-MAD or PET-OMat) where that lies near the starting structure, and from the starting structure too where the guess goes far. A few collinear magnetic orders are tried wherever a moment survives, and the relaxation keeps the starting symmetry unless such an order lowers it. All this is at 0 K, for perfectly ordered crystals, without zero-point energy, spin–orbit coupling, a Hubbard U or long-range dispersion forces. VASP gives the energies, forces and stresses, and our own optimiser moves the atoms and the cell, with the stress corrected for the finite cutoff. In our tests, runs on one structure settled in states up to 0.17 eV per atom apart, and volumes were up to 8% too small."}, "values": {"volume_Å3_per_atom": 20.83, "density_g_per_cm3": 7.16, "formation_energy_eV_per_atom": -0.895, "band_gap_eV": 0.33, "least_direct_gap_eV": 1.25, "magnetic_order": "none"}, "structure": {"cell": {"a": 6.299}, "sites": [["Y", "4a", 0, 0, 0], ["Ni", "4c", 0.25, 0.25, 0.25], ["Sb", "4b", 0.5, 0.5, 0.5]], "relaxed_in": "MS2", "starting_structure": "a measured one from the Crystallography Open Database", "before_relaxation": {"space_group": "F-43m", "cell": {"a": 6.312}, "sites": [["Y", "4a", 0, 0, 0], ["Ni", "4c", 0.25, 0.25, 0.25], ["Sb", "4b", 0.5, 0.5, 0.5]]}}, "measured": ["Measured at an unlisted temperature: a = 6.312 Å (Proc. Rare Earth Res. Conf., 11th 2, 642, 1974; COD 1523479). The relaxed volume is 0.6% smaller."], "notes_on_the_results": {"notes": ["Relaxed YNiSb: space group F-43m, 3 atoms in the primitive cell, 20.83 Å³ per atom, 7.16 g/cm³", "Neighbours: Y has 4 Ni at 2.73 Å and 6 Sb at 3.15 Å. Ni has 4 Sb at 2.73 Å and 4 Y at 2.73 Å. Sb has 4 Ni at 2.73 Å and 6 Y at 3.15 Å.", "Formation energy: −0.895 eV per atom, from hcp Y (space group P6_3/mmc, ferromagnetic in MS2, unlike the real metal), ferromagnetic fcc Ni (space group Fm-3m) and rhombohedral Sb (space group R-3m).", "Magnetism: no moments survive from a start with parallel spins.", "Band gap (MS2): 0.33 eV, indirect, from Γ to X. The least direct gap is 1.25 eV, at a point near k = (0.17, 0.06, 0). Here k is in the reciprocal axes of the conventional cell."]}, "run_times": {"this_calculation": ["VASP, MS2 single point, 5 runs (3 atoms): from 62 s (5×5×5 k-mesh, light settings) to 3.1 min (8×8×8 k-mesh) on 4 vCPUs, summing to 9.9 min.", "The learned potential PET-OMat, finite-difference Hessian to precondition DFT's relaxation (3 atoms): 4 s on 4 vCPUs (AMD EPYC).", "VASP, MS2 relaxation (3 atoms, 6×6×6 k-mesh, 3 steps): 4.9 min on 4 vCPUs (Intel Xeon).", "VASP, MS2 single point with band energies (3 atoms, 7×7×7 k-mesh, bands at 99 k-points): 4.5 min on 4 vCPUs (AMD EPYC).", "Together these used 77 vCPU-minutes."]}}